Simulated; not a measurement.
{"formula": "Li2MgZnF6", "space_group": "R3", "property": "effective masses", "method": {"name": "r²SCAN without spin–orbit coupling or phonons, as the bare bands' conductivity masses, averaged over each edge's carriers at 300 K", "program": "The DFT code and BoltzTraP2 26.3.1", "known_error": "We have no test on bands as narrow as its holes', whose masses depend strongly on the functional, and whose real carriers often hop as small polarons, while in our tests the electrons' masses of 12 semiconductors were 8% off HSE06's."}, "notes": ["A carrier's mass is the harmonic mean over directions.", "The distance to the next band is the least at one k-point, among the states within 0.1 eV of the edge.", "Coordinates of k are in the reciprocal axes of the conventional cell.", "The remaining notes are on the crystal's structure and ground state.", "The gap of a halide in r²SCAN is typically 25 to 35% too narrow, by our tests."], "structure": {"cell": {"a": 5.034, "c": 13.719}, "sites": [["Li", "3a", 0, 0, 0], ["Li", "3a", 0, 0, 0.4966], ["Mg", "3a", 0, 0, 0.7038], ["Zn", "3a", 0, 0, 0.2061], ["F", "9b", 0.0254, 0.6738, 0.7738], ["F", "9b", 0.0286, 0.3608, 0.2758]], "relaxed_in": "r²SCAN", "starting_structure": "a calculated one from the Alexandria database"}, "values": {"electron_mass_mₑ": 0.63, "electron_masses_by_direction_mₑ": {"in the ab plane": 0.63, "along c": 0.61}, "electron_density_of_states_mass_mₑ": 0.62, "effective_density_of_conduction_states_at_300_K_per_cm3": 1.2e+19, "conduction_bottom_at": "Γ", "distance_to_the_next_conduction_band_eV": 4.85, "hole_mass_mₑ": 16, "hole_masses_by_direction_mₑ": {"in the ab plane": 25, "along c": 9.3}, "hole_density_of_states_mass_mₑ": 20, "effective_density_of_valence_states_at_300_K_per_cm3": 2.2e+21, "valence_top_at": "near k = (0, 0, 0.53)", "distance_to_the_next_valence_band_eV": 0.0}, "ground_state": {"method": "r²SCAN", "program": "dft", "energy_above_hull_meV_per_atom": 11, "magnetic_order": "none"}, "run_times": {"this_property": ["r²SCAN single point with band energies, 4 runs (10 atoms, 98 k-points): from 9 s (bands at 1 k-point) to 17 s (bands at 90 k-points) on 4 vCPUs (Intel Xeon), summing to 54 s.", "r²SCAN single point with band energies, 2 runs (10 atoms, 98 k-points, bands at 320 k-points): 7 to 12 s each on 16 vCPUs (Intel Xeon).", "BoltzTraP2, band interpolation and Boltzmann transport (10 atoms, 3 bands, 346 irreducible k-points): 6 s on 4 vCPUs (AMD EPYC).", "Together these used 9.1 vCPU-minutes."]}}